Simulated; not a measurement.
{"step": "Ru(cymene)(chd)* + O* → Ru(cymene)* + cyclo[CH(O)CH2CH2CHCHCH]*", "abbreviations": {"cymene": "p-cymene, C10H14", "chd": "1,3-cyclohexadiene, C6H8"}, "face": "Ru(10-15)", "about": "Part of a network of reactions for the thermal atomic layer deposition of Ru on itself. The slab was cut from the crystal at rev-vdW-DF2's lattice (a = 2.711, c = 4.276 Å), and is 7.2 Å thick, with its lowest 50% of atoms held. It has narrow (0001) terraces, between steps of both close-packed sorts. In rev-vdW-DF2's tests of this slab with Cl, CO and an adatom, a finer k-mesh than the energies' moved an energy of adsorption by up to 0.01 eV (0.6%), a wider cell (where the site was the same) by 0.01 eV (0.6%), and more held layers by 0.13 eV (7.0%), where the percentages are of those energies' mean size.", "method": "Plane-wave PAW DFT in our DFT code. rev-vdW-DF2 made the structures and vibrations, from starts that learned potentials proposed, and r²SCAN+rVV10, optB88-vdW and RPBE are single points on those structures. optB88-vdW is close kin to rev-vdW-DF2, so their agreement shows little, and RPBE has no dispersion, so it binds large fragments too weakly. A star marks what is adsorbed. Each fragment is alone in its cell on a clean face, where a film that grows is crowded and rough. Energies are electronic, with no zero-point energy unless they say so. The slab is Ru100, with its lowest 50 atoms held, in a cell of 1.69 nm² by 25 Å, with a dipole correction. Its k-mesh is 2×2 shifted for structures and 2×2 shifted for energies, which are extrapolated from a Gaussian smearing of 0.2 eV. Each energy had a search for lower electronic states. rev-vdW-DF2's also tested for a magnet, and the other methods have spin only where it found one. Wavenumbers are with the slab held still, so by the reduced mass the stretch of a bond to one of its atoms is too low, by up to about half where that atom is much the lighter. Reactants and products are each at their lowest found, and apart, from runs that aren't among those timed here. For a metal complex that any cycle doses, a whole silane, H2, O2, O3 and N2O, that is only among the forms in which it lands from the gas. Atoms count as bonded within 1.22 times the sum of their covalent radii plus 0.1 Å, and hollows of different stacking aren't told apart.", "search": "The learned potential PET-MAD began 64 scans, and refined the lowest, which it also tried at 24 other places. Another learned potential climbed from 32 copies of the lowest tops. A second search began from a low pose of Ru(cymene)(chd)* that DFT had relaxed. DFT tried 3 of the lowest paths, and a lower one may exist. Moves between sites and conformers are taken to be faster than the step. One calculator jumped between all these structures, which is the likely cause of any warning on its trajectory's energy.", "known_errors": ["Against 15 barriers of small molecules on Ru, Rh, Ir and NiAl, derived from measurements (three are those of functionals that match molecular beams, one of them RPBE), the mean absolute error was 0.41 eV (46% of the mean size) in rev-vdW-DF2, 0.50 (55%) in r²SCAN+rVV10, 0.35 (39%) in optB88-vdW and 0.16 (18%) in RPBE. On average rev-vdW-DF2 put the 7 from the gas 0.56 eV (77%) too low, the 5 splittings on the surface 0.29 eV (31%) too low and the 3 recombinations 0.28 eV (22%) too high. In rev-vdW-DF2, 29 differences between them of over 0.2 eV (0.87 on average) were 58% off, and 86% had the right sign. So rev-vdW-DF2 missed our pass mark (0.2 eV and 25%, with differences under 50% off and 85% right in sign). RPBE met it. Trends between faces are barely tested. No measured case had a halogen, a precursor or a large ligand, or was on Mo or a silicide.", "In all 26 whole reactions that were checked against tabulated enthalpies (of metal halides, carbonyls and RuO₄), all four methods put the way from the gaseous precursor to the film too far uphill, by a mean 1.6 to 1.9 eV a molecule (47% to 57% of the mean size). Their spread doesn't show this error, and how it's shared among the steps is unknown.", "A random 162 steps were searched again on PET-MAD alone, about three times as hard and from another seed. In rev-vdW-DF2 its top was over 0.1 eV lower (about 14% of a typical barrier) in 24, and that much higher in 11. Only 10 of the lower ones were converged saddles that lead to the products, and those were at most 0.5 eV lower.", "As a test of the program alone, VASP made r²SCAN+rVV10 single points on the same structures for 1099 steps of smaller fragments without spin. Its barriers differed from our DFT code's by a mean 0.004 eV (0.6% of their mean size), and by at most 0.03."], "outcome": "On the lowest proposed path DFT couldn't converge this step's saddle, so the barrier is only an estimate, which may be too high or too low. The top is no stationary point: DFT relaxed it with its reacting coordinates held where PET-MAD's path was highest, and with springs on any other bond within the adsorbate that was about to part. ", "reaction_energy_eV": {"rev-vdW-DF2": 0.55, "r²SCAN+rVV10": 0.5, "optB88-vdW": 0.48, "RPBE": 0.57, "range": "0.09 eV, 17% of their mean size (0.07 eV without RPBE)", "signs": "agree"}, "in_rev-vdW-DF2": {"apart": {"Ru(cymene)(chd)*": "Ru to 5 Ru; C to 1 Ru (×8); C to 2 Ru", "O*": "O to 2 Ru", "Ru(cymene)*": "Ru to 5 Ru; C to 1 Ru (×5)", "cyclo[CH(O)CH2CH2CHCHCH]*": "O to 3 Ru; C to 1 Ru (×2); C to 2 Ru"}, "at_the_top": {"bonds_to_the_slab_Å": {"Ru1–Ru(s)": [2.47, 2.49, 2.5, 2.71, 2.72], "C6–Ru(s)": [2.17], "C7–Ru(s)": [2.43], "C9–Ru(s)": [2.18], "C11–Ru(s)": [2.33], "C24–Ru(s)": [2.52], "C26–Ru(s)": [2.17], "C28–Ru(s)": [2.29], "C30–Ru(s)": [2.23], "O40–Ru(s)": [2.09, 2.12, 2.35]}, "own_bonds_Å": {"C2–C6": 1.51, "C6–C7": 1.43, "C7–C9": 1.45, "C9–C11": 1.44, "C11–C12": 1.52, "C12–C14": 1.53, "C12–C18": 1.54, "Ru1–C22": 2.14, "C11–C22": 1.46, "Ru1–C24": 2.49, "C6–C24": 1.44, "C22–C24": 1.44, "C26–C28": 1.46, "C28–C30": 1.42, "C30–C32": 1.51, "C32–C35": 1.54, "C26–C38": 1.46, "C35–C38": 1.51}, "bader_charge_e": -1.05, "bader_charges_e": {"Ru1": 0.12, "C2": 0.03, "C6": -0.08, "C7": -0.11, "C9": -0.11, "C11": -0.08, "C12": 0.07, "C14": 0.01, "C18": 0.03, "C22": -0.14, "C24": -0.11, "C26": -0.14, "C28": -0.11, "C30": -0.12, "C32": 0.06, "C35": 0.03, "C38": 0.17, "O40": -0.86}, "work_function_eV": {"clean": 4.87, "with_it": 3.79}, "d_band_centre_of_the_bonded_atoms_when_clean_eV": -1.43, "largest_move_of_a_slab_atom_Å": 0.12, "wavenumbers_cm-1": "429i 40 53 56 62 81 93 98 101 153 155 166 173 179 191 192 205 234 239 255 262 262 266 288 312 345 350 394 421 440 445 477 496 499 513 533 548 573 640 658 686 738 746 751 783 789 803 851 851 860 866 889 899 906 931 939 951 955 977 992 1007 1039 1058 1066 1089 1092 1094 1109 1133 1151 1169 1177 1212 1224 1245 1269 1278 1297 1298 1328 1331 1340 1344 1348 1363 1365 1385 1394 1403 1406 1416 1423 1432 1433 1439 1444 1446 1450 2598 2843 2844 2879 2917 2924 2934 2952 2968 2987 2992 2998 3001 3006 3011 3016 3017 3022 3030 3033 3046 3066", "structure_Å": "Ru1 0.00 0.00 0.49; C2 4.19 -0.88 2.59; H3 5.16 -0.60 2.17; H4 4.00 -1.94 2.35; H5 4.25 -0.80 3.69; C6 3.09 0.01 2.06; C7 3.34 1.38 1.71; H8 4.39 1.71 1.68; C9 2.32 2.40 1.84; H10 2.66 3.43 2.01; C11 0.97 2.04 2.17; C12 0.04 3.13 2.69; H13 0.19 4.03 2.03; C14 -1.44 2.77 2.66; H15 -2.06 3.66 2.87; H16 -1.68 2.01 3.42; H17 -1.74 2.38 1.67; C18 0.47 3.57 4.10; H19 -0.17 4.38 4.47; H20 0.38 2.72 4.80; H21 1.51 3.91 4.13; C22 0.67 0.64 2.42; H23 -0.19 0.38 3.05; C24 1.71 -0.35 2.26; H25 1.50 -1.37 2.59; C26 -5.15 -1.57 1.95; H27 -6.25 -1.49 1.93; C28 -4.60 -2.91 1.86; H29 -5.32 -3.70 1.62; C30 -3.31 -3.24 2.34; H31 -3.15 -4.29 2.62; C32 -2.63 -2.25 3.26; H33 -2.91 -2.54 4.30; H34 -1.53 -2.35 3.21; C35 -2.99 -0.77 3.03; H36 -2.74 -0.17 3.91; H37 -2.35 -0.40 2.20; C38 -4.42 -0.49 2.61; H39 -5.01 0.15 3.28; O40 -4.24 0.76 1.34; Ru(s) -0.64 1.27 -1.53; Ru(s) 0.75 -1.28 -1.52; Ru(s) -1.92 -1.11 -0.66; Ru(s) 1.36 2.27 -0.11; Ru(s) 2.66 -0.15 -0.06; Ru(s) -4.46 -0.85 0.02; Ru(s) -3.16 -3.25 0.11; Ru(s) -3.23 1.29 -0.71; Ru(s) -5.72 1.51 0.03"}}, "notes": ["Whatever has over nine atoms other than H is in a wider cell than the rest. Each energy is taken against its own cell's clean slab."], "doubts": ["Some of these results are doubtful; see the notes after them."], "notes_on_the_results": {"doubts": ["Ru(cymene)(chd)* has a ring that lies on the slab, and holds its Ru by only one carbon, so it's well on the way to splitting.", "Ru(cymene)* has a ring that lies on the slab, and holds its Ru by only one carbon, so it's well on the way to splitting."]}, "run_times": ["a search for a fragment's poses with the learned potential PET-MAD (139 atoms): 2,611 s on 16 vCPUs (AMD EPYC).", "a search for a step's saddles with the learned potential PET-MAD, 2 runs (140 atoms): 8,687 to 11,040 s each on 16 vCPUs (Intel Xeon).", "rev-vdW-DF2 search for a saddle and its ends in our DFT code, with the learned potential PET-MAD choosing the steps, 4 runs (140 atoms): 487 to 12,139 s each on 16 vCPUs (AMD EPYC).", "rev-vdW-DF2 relaxation of a slab in our DFT code (100 atoms): 60 s on 16 vCPUs (AMD EPYC).", "rev-vdW-DF2 single point on a slab in our DFT code, with a search for lower electronic states, 3 runs (100 to 140 atoms): 44 to 733 s each on 16 vCPUs (AMD EPYC).", "r²SCAN+rVV10 single point on a slab in our DFT code, with a search for lower electronic states, 2 runs (100 to 140 atoms): 226 to 373 s each on 16 vCPUs (AMD EPYC).", "optB88-vdW single point on a slab in our DFT code, with a search for lower electronic states, 2 runs (100 to 140 atoms): 54 to 209 s each on 16 vCPUs (AMD EPYC, Intel Xeon).", "RPBE single point on a slab in our DFT code, with a search for lower electronic states, 2 runs (100 to 140 atoms): 58 to 59 s each on 16 vCPUs (AMD EPYC, Intel Xeon).", "searches for saddles and their ends with a learned potential, and not DFT (140 atoms): 14 s on one shared H100.", "rev-vdW-DF2 force constants of an adsorbate by finite differences in our DFT code, 7 runs (140 atoms): 1,569 to 3,382 s each on 16 vCPUs (AMD EPYC, Intel Xeon)."]}